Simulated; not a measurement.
{"formula": "ScNiBi", "space_group": "F-43m", "property": "surface energy and band edges", "of": {"face": "(1 0 0)", "terminations": ["Ni, with ScBi at 1.55 Å beneath it as cut", "ScBi, with Ni at 1.55 Å beneath it as cut"]}, "method": {"name": "r²SCAN on a slab, with HSE06 for the band edges that are marked so", "program": "dft", "known_error": "In our tests on ten faces, ionisation energies were on average 0.4 eV off in HSE06 and 0.8 in r²SCAN, and up to 1.1 and 1.7 too low (MgO), and seven faces' affinities 0.3 and 0.4 eV off on average, and up to 0.9 and 1.2; the surface energy is untested."}, "notes": ["The slab has no spin, so any moment that Ni would take up at the face is left out.", "The band edges given are the crystal's own.", "The surface stress is rough: in our test on one face of a metal, it went from 0.8 to 1.9 N/m with the mesh and the thickness.", "The cut breaks 10.4 Ni–Bi (2.69 Å), 10.4 Sc–Bi (3.10 Å) and 10.4 Sc–Ni (2.69 Å) bonds per nm², for the two new faces together.", "The slab's two sides differ, so its energy and stress are their means, and any pair of numbers is in the order of the terminations.", "The slab is bare and stoichiometric. A learned potential (PET-OMat) chose its cut and starting positions, from which r²SCAN relaxed it, with its middle held. A reconstruction may have been missed.", "The remaining notes are on the crystal's structure and ground state.", "Without spin–orbit coupling, the gap in r²SCAN of a compound of Pb, Bi or Po can be far wider than the real one, as it is in PbTe and Bi₂Te₃."], "caution": "Some of these results are doubtful; see the notes after them.", "structure": {"cell": {"a": 6.21}, "sites": [["Sc", "4a", 0, 0, 0], ["Ni", "4c", 0.25, 0.25, 0.25], ["Bi", "4b", 0.5, 0.5, 0.5]], "relaxed_in": "r²SCAN", "starting_structure": "a calculated one from the Materials Project", "slab": {"atoms": 21, "thickness_A": 21.7, "surface_cell": {"a": 4.39, "b": 4.39, "gamma": 90.0}}}, "values": {"mean_surface_energy_J_per_m2": 1.4, "ionisation_energy_eV": [3.67, 3.58], "electron_affinity_eV": [3.4, 3.32], "ionisation_energy_hse06_eV": [3.56, 3.58], "electron_affinity_hse06_eV": [3.3, 3.32], "work_function_eV": [3.47, 3.38], "mean_tensile_surface_stress_averaged_over_directions_N_per_m": 0.4, "outer_atoms_move_out_from_slab_middle_A": [{"Ni": -0.28}, {"Sc": -0.12, "Bi": 0.12}]}, "ground_state": {"method": "r²SCAN", "program": "dft", "energy_above_hull_meV_per_atom": 0, "magnetic_order": "none"}, "notes_on_the_results": {"notes": ["The slab has no gap, because its faces have states of their own or charge passes between them. Moments or a larger reconstruction could open a gap and lower the energy.", "HSE06 was run on a mesh that is coarse for a slab with no gap, so its band edges are less sure.", "The values leave out spin–orbit coupling, which takes the crystal's gap from 0.26 to 0.21 eV, and can move both band edges.", "Another cut of this face gives 1.33 J/m²."]}, "run_times": {"this_property": ["The learned potential PET-OMat, first guess at the structure, which DFT may not use (3 atoms): 8 s on 4 vCPUs (Intel Xeon).", "The learned potential PET-OMat, screening and relaxations of candidate slabs, 3 runs (at most 128 atoms): from 24 s (1 face) to 65 s (7 faces) on 16 vCPUs, summing to 1.9 min.", "r²SCAN relaxation in a fixed cell, 10 runs (cell with vacuum): from 11 s (12 atoms, 81 k-points, 3 steps) to 66 s (42 atoms, 36 k-points, 4 steps) on 16 vCPUs (AMD EPYC), summing to 5.2 min.", "r²SCAN relaxation in a fixed cell (12 atoms, 36 k-points, cell with vacuum, 4 steps): 27 s on 4 vCPUs (AMD EPYC).", "r²SCAN single point, 14 runs: from 11 s (3 atoms, 490 k-points) to 75 s (21 atoms, 35 k-points, cell with vacuum) on 4 vCPUs (AMD EPYC), summing to 8.7 min.", "r²SCAN single point, 8 runs (cell with vacuum): from 25 s (18 atoms, 169 k-points) to 94 s (42 atoms, 81 k-points) on 16 vCPUs (AMD EPYC), summing to 5.8 min.", "r²SCAN single point with band energies, 2 runs (cell with vacuum): 54 s (30 atoms, 35 k-points, bands at 26 k-points) and 1.7 min (42 atoms, 81 k-points, bands at 16 k-points) on 16 vCPUs (AMD EPYC).", "r²SCAN single point with band energies, 2 runs (3 atoms, bands at 1 k-point): 6 s (6×6×6 k-mesh) and 6 s (7×7×7 k-mesh) on 4 vCPUs (AMD EPYC).", "HSE06 single point with band energies (3 atoms, 6×6×6 k-mesh, bands at 1 k-point): 12 s on 16 vCPUs (AMD EPYC).", "HSE06 single point, 4 runs (cell with vacuum): from 2.0 min (12 atoms, 25 k-points) to 41 min (30 atoms, 16 k-points) on 16 vCPUs (AMD EPYC), summing to 53 min.", "Together these used 19 vCPU-hours.", "These runs were for 4 cuts of its faces together."]}}